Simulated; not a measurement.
{"property": "capture of carriers at a defect's level", "host": "Hf₀.₅Zr₀.₅O₂ in hafnia's polar orthorhombic form, with Hf and Zr in alternate (001) planes", "formula": "HfZrO4", "space_group": "Pc", "defect": "La on a site of Zr next to Sr on a site of Hf", "symbol": "La_Zr–Sr_Hf", "level": "(-2/-3)", "series": ["Capture at the levels of La_Zr–Sr_Hf in Hf₀.₅Zr₀.₅O₂ in hafnia's polar orthorhombic form, with Hf and Zr in alternate (001) planes", "Capture at the (-2/-3) level of La_Zr in Hf₀.₅Zr₀.₅O₂ in hafnia's polar orthorhombic form, with Hf and Zr in alternate (001) planes, alone and with a neighbouring defect", "Capture at the (-2/-3) level of Sr_Hf in Hf₀.₅Zr₀.₅O₂ in hafnia's polar orthorhombic form, with Hf and Zr in alternate (001) planes, alone and with a neighbouring defect"], "method": "Every value is calculated by DFT, and not measured, in our plane-wave PAW DFT code. Each is under its method's name: the screened hybrid HSE06; DD-r²SCAN, which is r²SCAN with a share of 1/ε∞ = 0.205 of unscreened exact exchange; the middle-range hybrid HISS; or plain r²SCAN, whose gap is too narrow. The cell has 144 sites, on r²SCAN's lattice, with one mean-value k-point and smooth cutoffs centred on 510 eV (HSE06 and HISS) and 540 eV (DD-r²SCAN and r²SCAN). Each charge's start came from a search of many sites, shapes and spins in r²SCAN and HSE06, on an earlier build. HSE06 relaxed those starts. To find two states that a downhill path joins, one charge's structure is then given the other charge and relaxed. Each method relaxed both states at those spins, and followed each along the line through the minima, with closed shells kept unpolarised. Lower electronic states were searched for at both minima's structures, and not at the other points. The points take a looser SCF tolerance than the default, which moved a test's energy by under 0.2 meV. Where the carrier leaves its orbital on the defect, the difference of the two curves is extended as a straight line. Levels have Kumagai and Oba's correction (Phys. Rev. B 89, 195205), and count from that method's own band edges. The ions beyond the cell are added, as a second vibration that a point charge displaces, to the relaxation energies, Huang–Rhys factors, light, barriers and cross-sections. Cross-sections follow Alkauskas, Yan and Van de Walle (Phys. Rev. B 90, 075202), on each method's anharmonic curves. All take HSE06's electron–phonon coupling with the bands within 26 meV of the edge, uncorrected for the cell's charge, and a point charge's Sommerfeld factor at HSE06's harmonic mean mass. That analysis is by our own code. There is no spin–orbit coupling, dispersion term, vibrational entropy or narrowing of the gap by vibrations.", "lab_check": {"result": "This kind missed most of the marks that were set before it was compared with measurements. Only its levels passed. The figures are HSE06's, mostly for Si, Ge and GaN, and no gate oxide or silicon nitride was checked.", "levels": "Passed in HSE06 and DD-r²SCAN, and missed in the other two. 55 of 57 were found, and missed by 0.13 eV on average (10% of the gap), and by up to 0.67. DD-r²SCAN's missed by 0.13, HISS's by 0.18 and r²SCAN's by 0.28. Differences within a host missed by 0.14 eV, which is 90% of their mean size, though those over 0.2 eV had the right sign in 93% of pairs. The only three in oxides (Ga₂O₃ and ZnO) were all about 0.4 eV too shallow (34 to 71% of their depth). HSE06's gaps of GaN and AlN are 8% too narrow, and the other hybrids' 5 to 16% too wide. Oxides' gaps may be further off.", "relaxation_energies": "Missed. 20 were too large by 0.17 eV on average (53% of the measured mean), as an offset and not a factor, and the other hybrids' were larger still. In GaN about 0.07 eV of that comes from how the measured ones are defined. Changes within a host were good to 28%, and those over 0.1 eV had the right sign in 96% of pairs. Ten phonon energies were 37% too low, largely as they leave out the ions beyond the cell.", "light": "Missed. All 16 energies were too low, by 0.45 eV on average (17%; DD-r²SCAN's missed by 12% and HISS's by 11%) and by up to 1.3 in ZnO, though changes over 0.2 eV within a host all had the right sign. Ten widths in GaN were within 11% on average, but their order was unreliable.", "cross_sections": "Missed badly. 30 of 44 got a value. The 16 that release under three times their relaxation energy were off by a median factor of 10, and by up to 10⁵. The other 14 were off by a median factor of about 6,000, and by up to 10¹⁰ or more, nearly all too low, as were all 7 at attractive centres.", "barriers": "Missed. The cross-sections' own had a value for only 11, which missed by 0.02 eV on average, or as much as their size. Of the 16 classical barriers on the curves, 8 were under 0.1 eV, and the rest were 0.12 to 2.3 eV. So a high barrier or a small cross-section here doesn't show that the real capture is slow."}, "known_error": "A random sample, of 69 levels of 25 defects, was repeated in HSE06 in a cell about twice as large, at one k-point. In gaps over 2 eV the levels moved by 0.3% of the gap on average, the relaxation energies by 1.5% of their mean and the barriers by 5% of theirs. In narrower gaps those were 1.3%, 7% and 27%, the last mostly in a few cases. Cross-sections typically moved under twofold, but at worst by over 10⁵ (in Ge). By the later, fuller set of those repeats, about one in nine distances between the minima, and one in seven Huang–Rhys factors, moved by 10% or more. Searching 26 crossings in all coordinates changed their barriers by about 20% of their mean, and lowered 5 by over 0.1 eV. In a small cell, VASP's HSE06 repeated 172 sums of the two relaxation energies to 0.3% of their mean in the wider gaps, and to 0.5% in the narrower. In one more it ended in another electronic state, and was 55% higher. A barrier that rests on an extended curve is rough. Searching 61 defects again, with three times the random moves, found a lower state at 7 of their 183 stable charges (4%).", "definitions": "Q is the mass-weighted distance along the straight line from the higher charge's minimum (x = 0) to the lower's (x = 1). A charge's relaxation energy is its energy at the other's structure above its own minimum. Its phonon energy is from the cell's curvature along Q about that minimum, and its Huang–Rhys factor counts the phonons in its relaxation. A barrier on the curves is the least classical energy at which the two states meet, with the carrier at its band's edge. Tunnelling or a crossing off the line can make a real activation energy far lower, and a repulsive centre's field adds to it. Marcus's is (released − λ)²/4λ, for the mean relaxation energy λ, where the two are within twofold. A capture is inverted if it releases more than the final charge's relaxation energy. Light's energies are vertical ones, between the level and that band's edge. They're given where they lie in the gap and both charges keep the carrier on the defect, and don't show that it glows. A width is at half height, for a Gaussian. It takes one vibration along the line for all those in the cell, and so is narrower than they would give wherever soft and stiff ones both take part. A cross-section is for direct capture by many phonons alone, into one final structure, and is the coefficient over √(3kT/m), with the density-of-states mass. It leaves out capture through excited or hydrogen-like states, other vibrations, Auger capture and light, so a real one can be far larger. The carrier is taken to be in its band, though many oxides trap holes by themselves. A host's atom between the sites, with an empty site beside it, has sometimes just swung aside by about 1 Å, with its bonds whole. A small v is a vacancy.", "notes_with_values_in_HSE06_unless_they_name_another_method": ["In this host HSE06 traps a hole with no defect, about 0.35 eV from its band's edge. So a defect binds one only by as much as its level is deeper than that.", "Some of these results are doubtful; see the notes after them."], "band_gap_eV": {"HSE06": 5.62, "DD-r²SCAN": 6.33, "HISS": 6.49, "r²SCAN": 4.47}, "level_above_valence_band_eV": {"HSE06": 1.08, "DD-r²SCAN": 1.46, "HISS": 1.55, "r²SCAN": 0.44}, "distance_between_the_minima_u½Å": {"HSE06": 3.26, "DD-r²SCAN": 3.25, "HISS": 3.28, "r²SCAN": 2.99}, "longest_move_of_an_atom_Å": {"HSE06": 0.28, "DD-r²SCAN": 0.29, "HISS": 0.29, "r²SCAN": 0.26}, "part_of_each_relaxation_energy_from_ions_beyond_the_cell_eV": 0.29, "states": [{"charge": -2, "net_spin_μB": 1, "structure_in_HSE06": "One La lies on a 7-fold site of Zr, with 8 O at 2.23 to 3.06 Å. One Sr lies on a 7-fold site of Hf, with 7 O at 2.33 to 2.47 Å. Those two atoms are 3.55 Å apart.", "relaxation_is_a_rough_one_from_an_extended_curve_in": "HSE06, DD-r²SCAN and r²SCAN", "relaxation_energy_eV": {"HSE06": 1.23, "DD-r²SCAN": 1.33, "HISS": 1.43, "r²SCAN": 0.88}, "phonon_energy_meV": {"HSE06": 31, "DD-r²SCAN": 31, "HISS": 33, "r²SCAN": 26}, "Huang_Rhys_factor": {"HSE06": 34.0, "DD-r²SCAN": 37.0, "HISS": 39.0, "r²SCAN": 26.0}}, {"charge": -3, "net_spin_μB": 0, "structure_in_HSE06": "One La lies on a 7-fold site of Zr, with 8 O at 2.23 to 3.02 Å. One Sr lies on a 7-fold site of Hf, with 7 O at 2.26 to 2.48 Å. Those two atoms are 3.53 Å apart.", "relaxation_energy_eV": {"HSE06": 1.66, "DD-r²SCAN": 1.69, "HISS": 1.77, "r²SCAN": 1.37}, "phonon_energy_meV": {"HSE06": 32, "DD-r²SCAN": 33, "HISS": 33, "r²SCAN": 31}, "Huang_Rhys_factor": {"HSE06": 46.0, "DD-r²SCAN": 46.0, "HISS": 48.0, "r²SCAN": 38.0}}], "electron_capture": {"reaction": "La_Zr–Sr_Hf(-2) + e⁻ → La_Zr–Sr_Hf(-3)", "centre": "repulsive", "energy_released_eV": {"HSE06": 4.54, "DD-r²SCAN": 4.87, "HISS": 4.95, "r²SCAN": 4.03}, "Marcus's_barrier_eV": {"HSE06": 1.66, "DD-r²SCAN": 1.88, "HISS": 1.74, "r²SCAN": 1.87}, "emitted_light_eV": {"HSE06": 2.88, "DD-r²SCAN": 3.19, "HISS": 3.17, "r²SCAN": 2.66}, "its_width_at_0_K_eV": {"HSE06": 0.64, "DD-r²SCAN": 0.64, "HISS": 0.66, "r²SCAN": 0.61}, "absorbed_light_that_frees_the_carrier_eV": {"HISS": 6.38}, "direct_multiphonon_cross_section_at_300_K_cm²": {"HSE06": "under 1e-24", "DD-r²SCAN": "under 1e-24", "HISS": "under 1e-24", "r²SCAN": "under 1e-24"}, "in_HSE06": {"coupling_eV_per_u½Å": 0.022, "coupling_taken_at": "La_Zr–Sr_Hf(-2)", "Sommerfeld_factor_at_300_K": 0.0004}}, "hole_capture": {"reaction": "La_Zr–Sr_Hf(-3) + h⁺ → La_Zr–Sr_Hf(-2)", "centre": "attractive", "energy_released_eV": {"HSE06": 1.08, "DD-r²SCAN": 1.46, "HISS": 1.55, "r²SCAN": 0.44}, "barrier_rests_on_an_extended_curve_in": "HSE06, DD-r²SCAN, HISS and r²SCAN", "barrier_on_the_curves_eV": {"HSE06": 0.01, "DD-r²SCAN": 0.0, "HISS": 0.0, "r²SCAN": 0.06}, "Marcus's_barrier_eV": {"HSE06": 0.02, "DD-r²SCAN": 0.0, "HISS": 0.0, "r²SCAN": 0.1}, "emitted_light_eV": {"HISS": 0.12}, "absorbed_light_that_frees_the_carrier_eV": {"HSE06": 2.74, "DD-r²SCAN": 3.14, "HISS": 3.32, "r²SCAN": 1.81}, "doubts_on_the_cross_section": "A value over 1.7e-14 cm² passes what s-wave scattering allows at 300 K, so it only shows that the capture is very fast.", "direct_multiphonon_cross_section_at_300_K_cm²": {"HSE06": 1.9e-13, "DD-r²SCAN": 2e-13, "HISS": 2.2e-13, "r²SCAN": 2.2e-14}, "its_range_among_the_hybrids_in_decades": 0.1, "in_HSE06": {"coupling_eV_per_u½Å": 0.016, "coupling_taken_at": "La_Zr–Sr_Hf(-2)", "Sommerfeld_factor_at_300_K": 27.0, "coefficient_at_300_K_cm³_per_s": 1.4e-06, "cross_section_cm²": {"150 K": 4.2e-13, "450 K": 1.1e-13}, "its_activation_energy_near_300_K_eV": -0.03}}, "agreement_between_methods": {"the_level_lies": {"in the gap's lower half": "HSE06, DD-r²SCAN, HISS and r²SCAN"}, "the_lower_barrier_on_the_curves_is": {"the hole's": "HSE06, DD-r²SCAN, HISS and r²SCAN"}, "the_electron's_capture_is": {"inverted": "HSE06, DD-r²SCAN, HISS and r²SCAN"}, "the_hole's_capture_is": {"not inverted": "HSE06 and r²SCAN", "inverted": "DD-r²SCAN and HISS"}, "range_of_λ_among_the_hybrids_as_percent_of_its_mean": 11}, "atoms_in_HSE06": {"orbital_that_takes_the_carrier": "By Löwdin's projections at x = 0.5 and one k-point, which can make like atoms differ, it has 50% on O3 (mostly p) and 27% on O13 (mostly p), and 10% on the half of the atoms that is furthest from the defect.", "bonds_and_near_distances_that_change_most_Å_from_-2_to_-3": ["O3–O13 2.08 → 2.43", "Zr1–O15 2.171 → 2.301", "Zr1–O3 2.107 → 1.981", "O13–Zr2 2.183 → 2.065", "Hf1–O16 2.054 → 2.138", "O3–Hf1 2.088 → 2.017", "O3–Sr1 2.333 → 2.262"], "columns": "atom | place at x = 0, in Å from the defect's middle | move to x = 1, in Å | moments at x = 0 and 1, in μB | Bader charges likewise", "nearest_atoms": ["La1 | -0.09 -1.25 1.26 | 0.00 -0.01 0.01 | 0.00 0.00 | 2.18 2.18", "Sr1 | 0.09 1.25 -1.26 | 0.01 -0.05 0.02 | 0.04 0.00 | 1.60 1.59", "O2 | 1.33 -0.11 2.67 | -0.01 0.01 0.00 | 0.00 0.00 | -1.38 -1.38", "O4 | -1.53 0.14 0.00 | -0.01 -0.02 0.01 | 0.00 0.00 | -1.37 -1.37", "O6 | -0.79 -2.25 3.34 | -0.01 0.00 0.01 | 0.00 0.00 | -1.37 -1.37", "O7 | -2.06 -2.35 0.41 | 0.00 -0.02 0.00 | 0.00 0.00 | -1.35 -1.35", "O9 | 0.74 2.18 0.89 | 0.01 -0.01 0.01 | 0.00 0.00 | -1.35 -1.35", "O10 | -1.48 0.24 2.65 | 0.00 0.00 0.00 | 0.00 0.00 | -1.38 -1.38", "O11 | -1.52 0.02 -2.66 | -0.02 -0.03 0.01 | 0.00 0.00 | -1.38 -1.37", "Hf1 | -2.59 3.86 -1.20 | 0.12 0.02 -0.10 | 0.00 0.00 | 2.76 2.76", "Zr1 | -0.12 3.88 -3.96 | -0.08 -0.03 0.11 | 0.00 0.00 | 2.71 2.71", "O13 | -1.41 5.19 -2.52 | -0.02 0.16 -0.04 | 0.33 0.00 | -1.18 -1.39", "O14 | 4.62 2.88 -2.00 | 0.00 0.00 0.01 | 0.00 0.00 | -1.38 -1.38", "O15 | 1.42 4.82 -5.15 | 0.00 0.01 0.01 | 0.00 0.00 | -1.39 -1.40", "O16 | -3.89 4.87 0.02 | 0.03 -0.02 -0.03 | 0.00 0.00 | -1.39 -1.40", "Zr2 | -2.83 6.22 -3.82 | 0.02 0.00 0.00 | 0.02 0.00 | 2.72 2.72"]}, "curves_in_HSE06": {"columns": "x | Q in u½Å | the cell's energy in eV above its own minimum, of La_Zr–Sr_Hf(-2) | of La_Zr–Sr_Hf(-3). Brackets mark a point that the curve leaves out, as one charge's electrons are changing their state there or before it, and a dash one that wasn't obtained.", "points": ["-1.01 | -3.31 | 1.410 | 5.767", "-0.68 | -2.22 | 0.614 | 4.003", "-0.35 | -1.15 | 0.159 | 2.562", "0.00 | 0.00 | 0.000 | 1.371", "0.25 | 0.81 | 0.072 | 0.760", "0.50 | 1.63 | 0.270 | 0.333", "0.75 | 2.44 | 0.554 | 0.082", "1.00 | 3.26 | (0.771) | 0.000", "1.32 | 4.32 | (0.906) | 0.136", "1.69 | 5.49 | (1.340) | 0.595", "2.06 | 6.69 | – | 1.396", "2.45 | 7.97 | – | 2.596"]}, "host_crystal": {"primitive_cell_Å": ["0.0000 5.0511 0.0000", "-0.0077 0.0000 5.0781", "5.2654 0.0000 -0.0080"], "supercell_matrix": [[-2, 1, -1], [1, -2, -1], [-1, -2, 1]], "nearest_image_Å": 12.5, "means_over_directions_in_r²SCAN": {"optical_permittivity": 4.88, "static_permittivity": 23.6, "mean_longitudinal_optical_phonon_meV": 83}, "masses_of_one_band_and_valley_in_HSE06": {"electron": {"density_of_states": 1.8, "harmonic_mean": 1.8}, "hole": {"density_of_states": 2.5, "harmonic_mean": 1.7}}}, "notes_on_the_results": {"notes_with_values_in_HSE06_unless_they_name_another_method": ["La_Zr–Sr_Hf(-2) is never the lowest charge (a negative U), by at least 0.39 eV: -1 and -3 are equal at 1.46 eV from the valence band's edge.", "In the search for starts this pair at -2 and -3 lay above its separated parts at every Fermi level, so there it isn't bound, and would last only while they can't move."]}, "run_times": ["HSE06 relaxation and search for lower electronic states in our DFT code, 3 runs (144 atoms): 35 to 44 s each on one H100.", "HSE06 in our DFT code: both charges' relaxations, the points of both curves, and the searches for lower electronic states (144 atoms): 236 s on one H100.", "HSE06 relaxation of the perfect supercell, and band edges in the primitive cell, in our DFT code (144 atoms): 24 s on one H200.", "HSE06 electron–phonon couplings with the band edges in our DFT code (144 atoms): 144 s on one H100.", "DD-r²SCAN in our DFT code: both charges' relaxations, the points of both curves, and the searches for lower electronic states (144 atoms): 297 s on one H100.", "DD-r²SCAN relaxation of the perfect supercell, and band edges in the primitive cell, in our DFT code (144 atoms): 24 s on one H200.", "HISS in our DFT code: both charges' relaxations, the points of both curves, and the searches for lower electronic states (144 atoms): 353 s on one H100.", "HISS relaxation of the perfect supercell, and band edges in the primitive cell, in our DFT code (144 atoms): 34 s on one H200.", "r²SCAN in our DFT code: both charges' relaxations, the points of both curves, and the searches for lower electronic states (144 atoms): 921 s on 32 vCPUs (Intel Xeon 6975P-C).", "r²SCAN relaxation of the perfect supercell, and band edges in the primitive cell, in our DFT code (144 atoms): 17 s on 32 vCPUs (AMD EPYC)."]}